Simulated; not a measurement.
{"series": "Ions by the loss of X from CF2BrX, in the gas", "what_changes": "the ligand X", "about": "These values are gathered from the members' own records, and the series may have further members that aren't given here. A pair of members is compared in the methods that have both. The methods disagree on it if two put it in opposite orders, each by more than any stated margin, and it's otherwise too close to tell if one is within that margin. Signs are counted likewise. A percentage is null where the mean size is within the margin. Agreement between methods doesn't show that they're right.", "quantities": [{"quantity": "the threshold at 0 K of dissociative attachment, with the electron on what is lost, in eV", "methods_and_checks": ["A threshold is the least energy that an electron has to bring for the parts at rest, with no barrier or resonance calculated, and a negative one means that the step gives out energy. Single points in PySCF, in a triple-zeta basis with diffuse functions (quadruple zeta for CCSD(T)), on ωB97X-D3(BJ) structures, with a shared spin–orbit shift and, unless the value is vertical, zero-point energy. A member may never have been made. Each ion has the lowest form that any start reached. Other isomers weren't searched for, and may lie lower. Thresholds of attachment aren't checked against measurements."], "members": [{"member": "e⁻ + CHF2Br → CF2Br + H⁻ (X = H)", "ωB97M-V": 3.51, "PBE0-D3(BJ)": 3.5, "r²SCAN-D4": 3.34, "B2GP-PLYP-D3(BJ)": 3.66, "CCSD(T)": 3.56}, {"member": "e⁻ + CF2ClBr → CF2Br + Cl⁻ (X = Cl)", "ωB97M-V": -0.1, "PBE0-D3(BJ)": -0.18, "r²SCAN-D4": -0.28, "B2GP-PLYP-D3(BJ)": -0.2, "CCSD(T)": -0.11}, {"member": "e⁻ + CF2BrI → CF2Br + I⁻ (X = I)", "ωB97M-V": -0.9, "PBE0-D3(BJ)": -0.98, "r²SCAN-D4": -1.07, "B2GP-PLYP-D3(BJ)": -0.92, "CCSD(T)": -0.91}], "agreement": {"margin": 0.05, "all methods": {"on_each_member's_sign": {"agree": 3, "disagree": 0}, "on_each_pair's_order": {"agree": 3, "disagree": 0}}, "PBE0-D3(BJ) against ωB97M-V": {"on_each_member's_sign": {"agree": 3, "disagree": 0}, "on_each_pair's_order": {"agree": 3, "disagree": 0}, "mean_difference": -0.0567, "mean_absolute_difference_as_percent_of_the_mean_size": 3.8, "mean_absolute_difference_in_changes_between_members_as_percent_of_their_mean_size": 1.6}, "r²SCAN-D4 against ωB97M-V": {"on_each_member's_sign": {"agree": 3, "disagree": 0}, "on_each_pair's_order": {"agree": 3, "disagree": 0}, "mean_difference": -0.173, "mean_absolute_difference_as_percent_of_the_mean_size": 11.5, "mean_absolute_difference_in_changes_between_members_as_percent_of_their_mean_size": 0.2}, "B2GP-PLYP-D3(BJ) against ωB97M-V": {"on_each_member's_sign": {"agree": 3, "disagree": 0}, "on_each_pair's_order": {"agree": 3, "disagree": 0}, "mean_difference": 0.01, "mean_absolute_difference_as_percent_of_the_mean_size": 6.0, "mean_absolute_difference_in_changes_between_members_as_percent_of_their_mean_size": 5.7}, "CCSD(T) against ωB97M-V": {"on_each_member's_sign": {"agree": 3, "disagree": 0}, "on_each_pair's_order": {"agree": 3, "disagree": 0}, "mean_difference": 0.01, "mean_absolute_difference_as_percent_of_the_mean_size": 1.6, "mean_absolute_difference_in_changes_between_members_as_percent_of_their_mean_size": 1.4}}}, {"quantity": "the threshold at 0 K of dissociative ionisation, in eV", "methods_and_checks": ["A threshold is the least energy that an electron has to bring for the parts at rest, with no barrier or resonance calculated, and a negative one means that the step gives out energy. Single points in PySCF, in a triple-zeta basis with diffuse functions (quadruple zeta for CCSD(T)), on ωB97X-D3(BJ) structures, with a shared spin–orbit shift and, unless the value is vertical, zero-point energy. A member may never have been made. Each ion has the lowest form that any start reached. Other isomers weren't searched for, and may lie lower. The check that follows covers only the members that are marked as within it. On 16 measured thresholds of dissociative ionisation (of halomethanes, three hydrides and three carbonyls), ωB97M-V is off by a mean of 0.25 eV (2.1%), which passes the limit of 3% that was set beforehand, as do its trends."], "members": [{"member": "e⁻ + CHF2Br → CF2Br⁺ + H + 2 e⁻ (X = H)", "note": "It's within the check.", "ωB97M-V": 12.53, "PBE0-D3(BJ)": 12.49, "r²SCAN-D4": 12.45, "B2GP-PLYP-D3(BJ)": 12.54, "CCSD(T)": 12.65}, {"member": "e⁻ + CF2ClBr → CF2Br⁺ + Cl + 2 e⁻ (X = Cl)", "note": "It's within the check.", "ωB97M-V": 11.75, "PBE0-D3(BJ)": 11.75, "r²SCAN-D4": 11.72, "B2GP-PLYP-D3(BJ)": 11.67, "CCSD(T)": 11.78}, {"member": "e⁻ + CF2BrI → CF2Br⁺ + I + 2 e⁻ (X = I)", "note": "It's within the check.", "ωB97M-V": 10.28, "PBE0-D3(BJ)": 10.4, "r²SCAN-D4": 10.36, "B2GP-PLYP-D3(BJ)": 10.35, "CCSD(T)": 10.4}], "agreement": {"margin": 0.05, "all methods": {"on_each_member's_sign": {"agree": 3, "disagree": 0}, "on_each_pair's_order": {"agree": 3, "disagree": 0}}, "PBE0-D3(BJ) against ωB97M-V": {"on_each_member's_sign": {"agree": 3, "disagree": 0}, "on_each_pair's_order": {"agree": 3, "disagree": 0}, "mean_difference": 0.0267, "mean_absolute_difference_as_percent_of_the_mean_size": 0.5, "mean_absolute_difference_in_changes_between_members_as_percent_of_their_mean_size": 7.1}, "r²SCAN-D4 against ωB97M-V": {"on_each_member's_sign": {"agree": 3, "disagree": 0}, "on_each_pair's_order": {"agree": 3, "disagree": 0}, "mean_difference": -0.01, "mean_absolute_difference_as_percent_of_the_mean_size": 0.5, "mean_absolute_difference_in_changes_between_members_as_percent_of_their_mean_size": 7.1}, "B2GP-PLYP-D3(BJ) against ωB97M-V": {"on_each_member's_sign": {"agree": 3, "disagree": 0}, "on_each_pair's_order": {"agree": 3, "disagree": 0}, "mean_difference": 0.0, "mean_absolute_difference_as_percent_of_the_mean_size": 0.5, "mean_absolute_difference_in_changes_between_members_as_percent_of_their_mean_size": 6.7}, "CCSD(T) against ωB97M-V": {"on_each_member's_sign": {"agree": 3, "disagree": 0}, "on_each_pair's_order": {"agree": 3, "disagree": 0}, "mean_difference": 0.09, "mean_absolute_difference_as_percent_of_the_mean_size": 0.8, "mean_absolute_difference_in_changes_between_members_as_percent_of_their_mean_size": 4.0}}}, {"quantity": "the threshold at 0 K of dissociative attachment, with the electron on what remains, in eV", "methods_and_checks": ["A threshold is the least energy that an electron has to bring for the parts at rest, with no barrier or resonance calculated, and a negative one means that the step gives out energy. Single points in PySCF, in a triple-zeta basis with diffuse functions (quadruple zeta for CCSD(T)), on ωB97X-D3(BJ) structures, with a shared spin–orbit shift and, unless the value is vertical, zero-point energy. A member may never have been made. Each ion has the lowest form that any start reached. Other isomers weren't searched for, and may lie lower. Thresholds of attachment aren't checked against measurements."], "members": [{"member": "e⁻ + CHF2Br → CF2Br⁻ + H (X = H)", "ωB97M-V": 1.94, "PBE0-D3(BJ)": 2.03, "r²SCAN-D4": 1.9, "B2GP-PLYP-D3(BJ)": 1.99, "CCSD(T)": 1.99}, {"member": "e⁻ + CF2ClBr → CF2Br⁻ + Cl (X = Cl)", "ωB97M-V": 1.15, "PBE0-D3(BJ)": 1.3, "r²SCAN-D4": 1.17, "B2GP-PLYP-D3(BJ)": 1.12, "CCSD(T)": 1.12}, {"member": "e⁻ + CF2BrI → CF2Br⁻ + I (X = I)", "ωB97M-V": -0.31, "PBE0-D3(BJ)": -0.06, "r²SCAN-D4": -0.19, "B2GP-PLYP-D3(BJ)": -0.19, "CCSD(T)": -0.26}], "agreement": {"margin": 0.05, "all methods": {"on_each_member's_sign": {"agree": 3, "disagree": 0}, "on_each_pair's_order": {"agree": 3, "disagree": 0}}, "PBE0-D3(BJ) against ωB97M-V": {"on_each_member's_sign": {"agree": 3, "disagree": 0}, "on_each_pair's_order": {"agree": 3, "disagree": 0}, "mean_difference": 0.163, "mean_absolute_difference_as_percent_of_the_mean_size": 14.4, "mean_absolute_difference_in_changes_between_members_as_percent_of_their_mean_size": 7.1}, "r²SCAN-D4 against ωB97M-V": {"on_each_member's_sign": {"agree": 3, "disagree": 0}, "on_each_pair's_order": {"agree": 3, "disagree": 0}, "mean_difference": 0.0333, "mean_absolute_difference_as_percent_of_the_mean_size": 5.3, "mean_absolute_difference_in_changes_between_members_as_percent_of_their_mean_size": 7.1}, "B2GP-PLYP-D3(BJ) against ωB97M-V": {"on_each_member's_sign": {"agree": 3, "disagree": 0}, "on_each_pair's_order": {"agree": 3, "disagree": 0}, "mean_difference": 0.0467, "mean_absolute_difference_as_percent_of_the_mean_size": 5.9, "mean_absolute_difference_in_changes_between_members_as_percent_of_their_mean_size": 6.7}, "CCSD(T) against ωB97M-V": {"on_each_member's_sign": {"agree": 3, "disagree": 0}, "on_each_pair's_order": {"agree": 3, "disagree": 0}, "mean_difference": 0.0233, "mean_absolute_difference_as_percent_of_the_mean_size": 3.8, "mean_absolute_difference_in_changes_between_members_as_percent_of_their_mean_size": 3.6}}}]}